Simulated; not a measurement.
{"formula": "Y2RuIr3Ge4", "space_group": "P-4m2", "property": "plasma frequency and Fermi velocity", "method": {"name": "r²SCAN", "program": "The DFT code and BoltzTraP2 26.3.1", "known_error": "In our tests on 28 metals, its plasma frequencies missed the measured ones by 13% in the median and were mostly too high, most of all in the magnets Fe and FeSn, at 1.7 and 2.6 times the measured."}, "notes": ["BoltzTraP2 interpolated the bands from 288 irreducible k-points. The sums over the Fermi surface are at 300 K, without spin–orbit coupling. The plasma frequency is Drude's, unscreened. All electrons are taken to have one mean free path λ, which isn't calculated. Correlations that make electrons heavier are left out."], "values": {"plasma_frequency_eV": 4.04, "rms_fermi_velocity_1e5_m_per_s": 4.98, "resistivity_times_mean_free_path_1e-16_ohm_m2": 16.2, "lowest_plasma_frequency_eV": 2.18, "highest_plasma_frequency_eV": 4.7, "resistivity_times_mean_free_path_along_best_axis_1e-16_ohm_m2": 12.2, "resistivity_times_mean_free_path_along_worst_axis_1e-16_ohm_m2": 47.0}, "structure": {"cell": {"a": 4.247, "c": 9.834}, "sites": [["Y", "2g", 0, 0.5, 0.2489], ["Ru", "1a", 0, 0, 0], ["Ir", "1b", 0.5, 0.5, 0], ["Ir", "2g", 0, 0.5, 0.6278], ["Ge", "1c", 0.5, 0.5, 0.5], ["Ge", "1d", 0, 0, 0.5], ["Ge", "2g", 0, 0.5, 0.8736]], "relaxed_in": "r²SCAN", "starting_structure": "a calculated one from the Alexandria database"}, "ground_state": {"method": "r²SCAN", "program": "dft", "energy_above_hull_meV_per_atom": 35, "magnetic_order": "none"}, "notes_on_the_results": {"notes": ["The plasma frequency is 4.70 eV in the ab plane and 2.18 along c, with a root mean square of 4.04. On their own k-mesh, these sums have 0.45 states per eV and atom at the Fermi level.", "The resistivity times λ is 12.2 × 10⁻¹⁶ Ω m² in the ab plane and 47.0 along c, with a harmonic mean of 16.2."]}, "run_times": {"this_property": ["r²SCAN single point with band energies (10 atoms, 256 k-points, bands at 56 k-points): 24 s on 4 vCPUs (AMD EPYC).", "r²SCAN single point with band energies, 4 runs (10 atoms, 256 k-points): from 14 s (bands at 126 k-points) to 29 s (bands at 320 k-points) on 16 vCPUs (AMD EPYC), summing to 82 s.", "BoltzTraP2, band interpolation and Boltzmann transport, 3 runs (10 atoms, 9 bands): from 5 s (56 irreducible k-points) to 6 s (288 irreducible k-points) on 4 vCPUs (AMD EPYC), summing to 17 s.", "Together these used 25 vCPU-minutes."]}}